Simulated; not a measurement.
{"formula": "La15Ge9O", "space_group": "P6_3mc", "property": "electric field gradients and quadrupole couplings", "method": {"name": "r²SCAN", "program": "dft", "known_error": "In our tests on 74 crystals, none a known magnet or with a U, 83 quadrupole couplings lay typically 10% from the measured ones, but small ones can be far off, and in four salts with nearly degenerate d orbitals Fe's Mössbauer splittings were mostly 1.6 to 3 times too large."}, "notes": ["The gradients are for atoms at rest. Vzz is the tensor's principal value of largest size. A coupling is the size of eQVzz/h, for the isotope's tabulated quadrupole moment Q (Stone, IAEA, INDC(NDS)-0833, 2021). A site's number counts its element's sites in the structure's order.", "The gradients are those of the magnetic state, whose order, uneven filling of the orbitals or slight distortion can give a site a gradient or an asymmetry that the structure's symmetry forbids. Where it makes a site's atoms differ, the largest is given. An NQR line leaves out the hyperfine field of that order, which would split it."], "caution": "Some of these results are doubtful; see the notes after them.", "values": {"sites": {"La1": {"Vzz_1e21_V_per_m2": -9.45, "asymmetry": 0.79, "Vzz_axis": "at right angles to c (towards a neighbouring Ge)", "isotope": "139La", "quadrupole_coupling_size_MHz": 47.1, "highest_NQR_line_MHz": 9.42}, "La2": {"Vzz_1e21_V_per_m2": -7.9, "asymmetry": 0.42, "Vzz_axis": "at right angles to c", "isotope": "139La", "quadrupole_coupling_size_MHz": 39.3, "highest_NQR_line_MHz": 8.27}, "La3": {"Vzz_1e21_V_per_m2": -7.13, "asymmetry": 0.81, "Vzz_axis": "at right angles to c", "isotope": "139La", "quadrupole_coupling_size_MHz": 35.5, "highest_NQR_line_MHz": 7.09}, "La4": {"Vzz_1e21_V_per_m2": -4.28, "asymmetry": 0.87, "Vzz_axis": "at right angles to c", "isotope": "139La", "quadrupole_coupling_size_MHz": 21.3, "highest_NQR_line_MHz": 4.19}, "Ge1": {"Vzz_1e21_V_per_m2": 7.77, "asymmetry": 0.1, "isotope": "73Ge", "quadrupole_coupling_size_MHz": 36.8, "highest_NQR_line_MHz": 6.13}, "Ge2": {"Vzz_1e21_V_per_m2": 7.86, "asymmetry": 0.25, "isotope": "73Ge", "quadrupole_coupling_size_MHz": 37.2, "highest_NQR_line_MHz": 6.17}, "Ge3": {"Vzz_1e21_V_per_m2": 8.38, "asymmetry": 0.11, "isotope": "73Ge", "quadrupole_coupling_size_MHz": 39.7, "highest_NQR_line_MHz": 6.62}, "O": {"Vzz_1e21_V_per_m2": -0.07, "asymmetry": 0.0, "isotope": "17O", "quadrupole_coupling_size_MHz": 0.044, "highest_NQR_line_MHz": 0.013}}}, "structure": {"cell": {"a": 15.453, "c": 7.052}, "sites": [["La", "6c", 0.0818, 0.9182, 0], ["La", "6c", 0.2542, 0.7458, 0.4214], ["La", "6c", 0.4123, 0.5877, 0.9721], ["La", "12d", 0.0195, 0.3445, 0.7128], ["Ge", "6c", 0.1327, 0.8673, 0.4392], ["Ge", "6c", 0.2, 0.8, 0.0002], ["Ge", "6c", 0.467, 0.533, 0.4443], ["O", "2b", "1/3", "2/3", 0.204]], "relaxed_in": "r²SCAN", "starting_structure": "a calculated one from the Materials Project"}, "ground_state": {"method": "r²SCAN", "program": "dft", "energy_above_hull_meV_per_atom": 33, "magnetic_order": "ferromagnetic", "kind_of_order_is_decided_in_this_method": false}, "notes_on_the_results": {"notes": ["At Ge1, Ge2, Ge3 and O, a coarser mesh of k-points may change the gradient by up to a quarter, or by 0.04 × 10²¹ V/m² where it is small.", "Where the asymmetry is near 1, Vzz's sign and axis say little.", "The remaining notes are on the crystal's structure and ground state.", "The magnetic order is undecided, since a rougher run with opposed spins, which are slight within the atomic spheres, ended near or below parallel spins and wasn't followed up. DFT often gives a metal weak moments that the real one lacks, so this one's may not be real."]}, "run_times": {"this_property": ["r²SCAN single point with electric field gradients, 2 runs (50 atoms, spin-polarised): 6.7 min (54 k-points) and 13 min (128 k-points) on 16 vCPUs (AMD EPYC)."]}}